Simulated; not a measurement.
{"material": "amorphous Hf₅₃Al₃₉Ti₈ oxide", "family": "amorphous high-κ oxides", "design": {"base": "Hf", "second": "Al", "second_percent": 39, "third": "Ti", "third_percent": 8, "fourth": null, "fourth_percent": 0, "nitrogen": 0}, "nominal_atomic_percent": {"Al": 13.9, "Hf": 18.89, "O": 64.35, "Ti": 2.85}, "method": "One cell of this glass, which learned potentials quenched from the melt and DFT then relaxed. One cell's values scatter about the glass's. Springs kept the hot anions from pairing. So fast a quench leaves more disorder than a real glass has, and the composition may really crystallise or unmix. VASP then calculated the cells in r²SCAN+rVV10 at one k-point, without spin. A cell counts as relaxed if no force is over 0.15 eV/Å. A learned potential proposes how the ions follow a strain or a field, and directions in which it slides are pinned. That can leave one cell's modulus a fifth too high. The moduli are Voigt's averages, an upper bound. Neighbours are counted within 1.32 times the cation's usual distance to its three nearest anions, and their means are over the cations. The mean bond length averages each kind of bond's median. The formation energy is from the elements' crystals and molecules, whose runs had their own cutoff and k-meshes, with no correction. The electrons' responses are plain r²SCAN's. The spectrum is of independent electrons on a finer mesh, with the empty bands raised by HSE06's shift. Tauc's line is fitted where α is 30,000 to 200,000 per cm, and no gap is given where it ends well below the cells' lowest transitions. The index is at 633 nm, from ε∞ in a finite field, with that spectrum's dispersion.", "check_against_measurements": {"summary": "Against measurements on dense films and bulk glasses of oxides and oxynitrides, this method's mean error, and its root-mean-square error in a change, were: density 1% low and 5% (45 cases); Young's modulus 18% low and 21% (29 cases); index 1% high and 3% (34 cases); dielectric constant κ 3% low and 37% (76 cases); Tauc gap 13% low and 23% (31 cases, and 1 with no value). Over amorphous materials of all sorts, they were 1% high and 2% for 50 bond lengths, and 1% high and 13% for 53 coordination numbers. No formation energy or thermal conductivity was compared.", "properties": {"density": {"bar": "met", "least_change_taken_as_resolved": "12%"}, "Young's modulus": {"bar": "missed, with an error in a change of 21% (23% among films), against a bar of 11% and 64% for predicting no change", "least_change_taken_as_resolved": "26%"}, "refractive index": {"bar": "missed, with an error in a change of 4.1% among films, against a bar of 3.5% and 19% for predicting no change", "least_change_taken_as_resolved": "7%"}, "dielectric constant κ": {"bar": "missed, with an error in a change of 37% (45% among films), against a bar of 15% and 90% for predicting no change", "least_change_taken_as_resolved": "57%"}, "Tauc gap": {"bar": "missed, with an error in a change of 23%, against a bar of 9% and 39% for predicting no change", "least_change_taken_as_resolved": "26%"}, "mean bond length": {"bar": "missed, with an error in a change of 2.7% among films, against a bar of 2% and 22% for predicting no change", "least_change_taken_as_resolved": "4%"}, "mean coordination number": {"bar": "missed, with an error in a change of 13% (15% among films), against a bar of 10% and 69% for predicting no change", "least_change_taken_as_resolved": "17%"}}}, "atoms_in_the_cell": {"Al": 14, "Hf": 19, "O": 65, "Ti": 3}, "density_g_per_cm3": 7.286, "youngs_modulus_gpa": 144.764, "mean_coordination": 5.861, "mean_bond_length_angstrom": 2.011, "formation_energy_ev_per_atom": -3.498, "static_dielectric_constant": 16.811, "refractive_index": 2.018, "tauc_gap_ev": 4.12, "bulk_modulus_gpa": 128.872, "shear_modulus_gpa": 55.136, "electronic_dielectric_constant": 3.959, "hse06_gap_between_levels_at_gamma_ev": 4.658, "failures": [], "structure_from_the_learned_potential": {"cubic_cell_side_angstrom": 10.449, "positions_angstrom": {"Al": [[3.361, 9.229, 5.39], [2.383, 3.619, 3.887], [7.135, 6.378, 8.185], [9.026, 1.572, 0.31], [0.095, 0.976, 2.878], [1.012, 8.886, 6.795], [1.317, 1.308, 5.591], [4.318, 6.266, 4.171], [1.994, 4.598, 8.436], [5.249, 3.709, 2.465], [8.751, 4.919, 0.313], [9.73, 4.426, 7.122], [4.67, 1.931, 5.487], [4.438, 4.828, 7.083]], "Hf": [[2.034, 9.3, 10.241], [3.779, 1.49, 8.821], [8.531, 1.535, 5.639], [2.041, 3.002, 0.846], [6.814, 9.008, 5.325], [2.17, 6.301, 6.056], [7.288, 6.558, 3.076], [6.743, 3.959, 5.554], [4.209, 6.22, 0.055], [10.098, 8.086, 2.09], [10.212, 7.324, 9.07], [6.383, 3.595, 10.094], [6.861, 8.934, 0.326], [4.229, 8.551, 2.562], [3.708, 1.078, 2.489], [7.108, 1.118, 2.553], [4.516, 8.547, 8.118], [9.227, 6.975, 5.79], [9.57, 4.325, 3.622]], "O": [[3.48, 3.364, 2.525], [5.03, 9.244, 6.227], [1.694, 1.443, 2.288], [5.464, 2.522, 8.808], [9.271, 0.754, 9.089], [8.041, 2.964, 4.097], [1.196, 6.175, 7.981], [2.835, 8.192, 6.872], [8.058, 7.803, 1.632], [1.637, 7.601, 1.667], [6.351, 2.665, 1.48], [7.632, 0.163, 4.223], [6.483, 1.955, 5.9], [5.618, 7.128, 8.942], [6.565, 9.725, 8.875], [7.887, 10.302, 6.626], [5.712, 5.032, 3.643], [6.293, 5.008, 7.277], [1.747, 10.079, 5.698], [4.745, 3.679, 5.733], [8.323, 4.973, 2.073], [0.032, 8.782, 0.23], [8.957, 5.959, 7.657], [3.212, 7.81, 4.286], [8.338, 7.952, 4.232], [5.415, 7.717, 1.035], [5.752, 7.668, 3.885], [0.268, 2.255, 0.164], [8.073, 5.505, 4.689], [2.607, 5.337, 4.18], [10.399, 9.72, 3.002], [3.773, 6.453, 2.294], [1.1, 8.772, 8.533], [3.139, 7.717, 9.703], [3.839, 5.128, 8.788], [3.069, 9.776, 1.52], [3.813, 1.205, 6.868], [2.31, 5.079, 0.647], [0.306, 3.749, 8.314], [3.682, 1.812, 0.559], [9.145, 1.721, 2.115], [3.965, 10.185, 4.002], [4.283, 6.243, 5.988], [7.359, 5.395, 9.756], [0.97, 3.927, 2.768], [5.226, 4.692, 0.906], [8.373, 3.191, 10.303], [10.094, 5.961, 0.072], [1.771, 0.628, 9.158], [8.255, 8.042, 9.332], [10.427, 6.274, 3.092], [3.998, 9.998, 9.319], [8.47, 3.322, 6.654], [5.272, 2.034, 3.605], [10.399, 4.992, 5.544], [2.651, 2.172, 4.796], [0.673, 7.591, 5.554], [5.668, 10.135, 2.007], [7.798, 0.247, 0.756], [10.388, 1.724, 4.486], [2.351, 3.003, 9.211], [9.629, 8.588, 7.188], [0.128, 1.435, 6.914], [2.591, 4.435, 6.773], [7.278, 7.572, 6.65]], "Ti": [[1.848, 5.958, 2.284], [0.497, 1.85, 8.729], [8.33, 9.729, 8.291]]}}, "structure_relaxed_by_dft": {"cubic_cell_side_angstrom": 10.412, "positions_angstrom": {"Al": [[3.291, 9.152, 5.298], [2.392, 3.579, 3.796], [7.079, 6.364, 8.158], [9.073, 1.654, 0.422], [0.178, 1.105, 3.001], [0.926, 8.853, 6.708], [1.638, 1.346, 5.805], [4.302, 6.24, 4.148], [1.967, 4.583, 8.375], [5.26, 3.674, 2.402], [8.694, 4.88, 0.28], [9.684, 4.396, 7.094], [4.563, 1.936, 5.449], [4.374, 4.802, 7.03]], "Hf": [[1.96, 9.209, 10.269], [3.762, 1.419, 8.839], [8.55, 1.484, 5.697], [2.089, 3.016, 0.811], [6.749, 8.987, 5.348], [2.022, 6.208, 5.93], [7.265, 6.499, 3.059], [6.69, 3.892, 5.543], [4.249, 6.212, 0.056], [10.064, 8.118, 2.186], [10.147, 7.299, 9.01], [6.345, 3.527, 9.989], [6.922, 9.026, 0.489], [4.27, 8.518, 2.529], [3.716, 1.086, 2.478], [7.176, 1.22, 2.673], [4.25, 8.274, 7.986], [9.144, 6.907, 5.756], [9.524, 4.166, 3.532]], "O": [[3.499, 3.355, 2.448], [4.916, 9.209, 6.239], [1.721, 1.44, 2.221], [5.397, 2.495, 8.659], [9.319, 0.791, 9.179], [7.954, 2.857, 4.133], [1.13, 6.142, 7.884], [2.654, 8.078, 6.73], [8.086, 7.75, 1.653], [1.63, 7.66, 1.706], [6.386, 2.632, 1.433], [7.675, 0.142, 4.286], [6.371, 1.891, 5.92], [5.559, 7.106, 8.876], [6.755, 10.022, 9.152], [7.832, 10.262, 6.696], [5.677, 5.009, 3.585], [6.232, 4.985, 7.234], [1.717, 10.021, 5.588], [4.687, 3.679, 5.669], [8.281, 4.901, 2.045], [10.397, 8.686, 0.252], [8.874, 5.907, 7.628], [3.18, 7.76, 4.196], [8.284, 7.917, 4.217], [5.476, 7.685, 1.024], [5.728, 7.61, 3.902], [0.276, 2.399, 0.192], [8.043, 5.407, 4.637], [2.616, 5.29, 4.101], [10.347, 9.818, 3.012], [3.776, 6.441, 2.224], [1.073, 8.819, 8.481], [3.037, 7.615, 9.687], [3.765, 5.156, 8.708], [3.178, 9.76, 1.436], [3.364, 1.38, 6.802], [2.298, 5.093, 0.619], [0.303, 3.715, 8.275], [3.776, 1.814, 0.524], [9.238, 2.019, 2.247], [4.025, 10.122, 3.975], [4.188, 6.242, 5.979], [7.28, 5.359, 9.712], [0.998, 3.908, 2.697], [5.174, 4.609, 0.83], [8.325, 3.162, 10.222], [10.049, 5.887, 10.409], [1.791, 0.655, 9.402], [8.182, 8.02, 9.274], [10.388, 6.215, 3.024], [3.99, 9.862, 9.06], [8.427, 3.265, 6.659], [5.299, 2.056, 3.562], [10.363, 4.967, 5.516], [2.782, 2.077, 4.576], [0.587, 7.57, 5.416], [5.786, 10.087, 2.031], [8.049, 0.268, 1.038], [0.06, 1.898, 4.602], [2.363, 2.988, 9.148], [9.572, 8.494, 7.143], [0.228, 1.314, 6.977], [2.52, 4.364, 6.695], [7.198, 7.523, 6.611]], "Ti": [[1.817, 5.959, 2.235], [0.536, 1.847, 8.755], [8.345, 9.761, 8.371]]}}, "run_times": ["melt and quench on the learned potential PET-MAD-S 1.6 (with VASP's single points, to correct its pressure), 6 runs (98 to 101 atoms): 8,665 to 11,299 s each on 4 vCPUs (AMD EPYC).", "r²SCAN+rVV10 relaxation in VASP, 6 runs (98 to 101 atoms): 280 to 5,453 s each on 16 vCPUs (AMD EPYC, Intel Xeon).", "r²SCAN response to a field in VASP, 4 runs (101 atoms): 979 to 1,576 s each on 16 vCPUs (AMD EPYC, Intel Xeon).", "r²SCAN+rVV10 force constants in VASP, 4 runs (101 atoms): 690 to 1,912 s each on 16 vCPUs (AMD EPYC, Intel Xeon).", "r²SCAN+rVV10 elastic constants in VASP, 6 runs (98 to 101 atoms): 1,091 to 1,540 s each on 16 vCPUs (AMD EPYC, Intel Xeon).", "HSE06 levels in VASP, 4 runs (101 atoms): 137 to 178 s each on 16 vCPUs (AMD EPYC, Intel Xeon).", "r²SCAN optical spectrum in VASP, 4 runs (101 atoms): 493 to 918 s each on 16 vCPUs (AMD EPYC)."]}